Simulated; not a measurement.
{"formula": "Pb2ZrTiO6", "space_group": "P4mm", "property": "point defect", "of": {"defect": "Pb on Zr's site"}, "method": {"name": "r²SCAN supercell at one k-point, searched from several starting structures in PBEsol, relaxed in VASP, given its energies by single points in our DFT code, corrected for its size, and set against HSE06's band edges", "program": "VASP 6.6.1 for the supercells' structures, with our DFT code for their energies, our DFT code for the band edges and the permittivity, and pydefect 0.10.1 for the correction", "known_error": "This sort of defect wasn't checked systematically, but donors' levels deeper than 0.1 eV were 0.4 eV from measured ones on average, and anion vacancies' 0.6 eV; formation energies were 0.5 eV off for Schottky and Frenkel pairs, nearly all in halides, and a like calculation of neutral oxygen vacancies was 0.8 eV off. All those tests but the oxygen vacancies' had VASP's energies for the supercells, and not our DFT code's. The cells weren't relaxed again in our DFT code, which would usually change the energies only slightly. A capture's relaxation and emission peak are more sensitive to that."}, "notes": ["Charges from +2 to −2 were calculated, in a supercell of 80 atoms whose images lie 11.3 Å apart. There, at one mean-value k-point, away from Γ, VASP relaxed 16 defect structures with PBEsol, and then, with r²SCAN, the best at each charge that the defect held. A relaxation stops, often at its first step in the second functional, once it is predicted to gain under 4 meV more in the first or 8 meV in the second, and that gain is counted. One that runs out of steps may have up to 50 meV left. The size correction (after Kumagai and Oba) uses a static permittivity of 20 to 161 by axis.", "An electron that might trap itself beside it wasn't sought. Only the nearest neighbours are listed, so longer bonds may be left out. In such a compound of Pb and Ti, HSE06's gap may be too wide as well as too narrow, and the levels' depths err with it. The edges' error also passes into the formation energies of charged states, and of those with a shallow or localised carrier.", "The remaining notes are on the crystal's structure and ground state.", "The gap in r²SCAN is typically 20 to 30% too narrow, by our tests.", "With spin–orbit coupling a gap in r²SCAN is usually too narrow, so it needn't be nearer the real one than the gap without."], "caution": "Some of these results are doubtful; see the notes after them.", "values": {"host_band_gap_eV": 3.47, "stable_charges": [0, -2], "transition_levels": [{"charges": "0/-2", "above_valence_band_eV": 2.05, "below_conduction_band_eV": 1.42}], "formation_energy_with_fermi_level_at_valence_band_top_eV": {"+2": null, "0": 0.8, "-1": 3.13, "-2": 4.89}, "formation_energy_with_fermi_level_in_mid_gap_eV": 0.8, "growth_for_these_energies": {"favours_the_defect": "most", "chemical_potentials_from_elements_at_0_K_eV": {"Pb": -1.4, "Zr": -9.03}, "in_equilibrium_with": ["the phases into which the crystal would decompose, in its place", "O₂ gas at 1000 K and 1 bar", "solid PbO from the Materials Project", "solid PbTiO₃ from the Materials Project"]}, "opposite_growth": {"chemical_potentials_from_elements_at_0_K_eV": {"Pb": 0.0, "Zr": -6.24}, "in_equilibrium_with": ["the phases into which the crystal would decompose, in its place", "elemental Pb", "solid ZrO₂ from the Materials Project", "solid PbTiO₃ from the Materials Project"], "adds_to_formation_energy_eV": 1.4}, "capture_of_a_carrier": {"charge_before": -2, "captures": "hole", "zero_phonon_line_eV": 1.76, "relaxation_energy_eV": 0.89, "mean_phonon_energy_meV": 61, "huang_rhys_factor": 14.6, "classical_barrier_to_nonradiative_capture_eV": 0.22, "emission_peak_if_radiative_eV": 0.87, "emission_width_at_300_K_eV": 0.6}}, "structure": {"cell": {"a": 5.646, "c": 4.324}, "sites": [["Pb", "2c", 0.5, 0, 0], ["Zr", "1a", 0, 0, 0.4384], ["Ti", "1b", 0.5, 0.5, 0.4486], ["O", "1a", 0, 0, 0.8948], ["O", "1b", 0.5, 0.5, 0.8516], ["O", "4d", 0.2584, 0.2584, 0.3537]], "relaxed_in": "r²SCAN", "starting_structure": "a calculated one from the Materials Project"}, "ground_state": {"method": "r²SCAN", "program": "our DFT code", "energy_above_hull_meV_per_atom": 21, "magnetic_order": "none"}, "notes_on_the_results": {"notes": ["Aligned by the mean electrostatic potential, HSE06's valence-band top lies 0.41 eV below r²SCAN's, and its conduction-band bottom 0.27 eV above r²SCAN's, whose gap is 2.79 eV with the supercell's settings. These values leave out spin–orbit coupling, which narrows the ground state's gap by 0.18 eV. Unless it is said below, a deep level stays put while those edges move, so its depth changes by that edge's shift.", "The formation energies and levels are from single points in our DFT code with r²SCAN, at the same k-point, on the structures that VASP relaxed: the perfect cell's and the defect's at charges of +2, +1, 0, −1 and −2. The elements' energies are our DFT code's too, as the chemical potentials are. The structures, the spins, the orbitals that decide which states count and the relaxation that follows a capture are VASP's. So are r²SCAN's own gap and band edges above.", "The level (0/−2) takes more than one electron at once (negative U), and there the charge −1 lies 0.29 eV higher. It isn't known whether the defect can turn positive.", "At a charge of 0, it has 6 O at 2.07 to 2.33 Å, where Zr had 6 O at 1.97 to 2.35 Å. At a charge of −2, it has 5 O at 2.28 to 2.37 Å, where Zr had 6 O at 1.97 to 2.35 Å (of which 1 O is now 2.79 Å away), and lies 0.3 Å off the site, and 2 O atoms have moved 0.7 to 0.9 Å away from the defect's site.", "These energies put the crystal 21 meV per atom above its competing phases of other formulas, which is within the functional's error, so it is taken as level with them, which narrows the chemical potentials' range or fixes them.", "At a charge of −2 the defect can capture a hole from the valence-band top, which frees 1.76 eV. The atoms then move, by 3.8 amu^½ Å in mass-weighted distance, and give 0.89 eV to phonons, so the emission peaks at 0.87 eV. Of that relaxation, 0.30 eV is the correction for the cell's size, mostly for the ions' polarisation beyond it. The motion and its forces are only those within the cell. By the forces that set off that motion, the phonons' mean energy is 61 meV, and so the Huang–Rhys factor is 15. That makes the band 0.55 eV wide at half its height in the cold, and 0.60 eV at 300 K. The two states' parabolas cross 0.22 eV up, which is the classical barrier to capture without light. Any error in HSE06's gap passes into these energies. This capture is at the level (−1/−2), 1.76 eV above the valence-band top and 1.71 eV below the conduction-band bottom. That isn't among the levels above, since the state at a charge of −1 misses being stable by 0.29 eV where it comes nearest. In that state, with one unpaired electron and 54% of the atoms' spin on one Pb and two O, it has 6 O at 2.17 to 2.59 Å, where Zr had 6 O at 1.97 to 2.35 Å. Stiff modes rule the phonons' mean energy, so the Huang–Rhys factor is a lower bound. In our tests in GaN, this method's emission peaks were 0.15 to 0.9 eV too low.", "With the Fermi level at the valence-band top, the formation energy is 2.85 eV at a charge of +1. By these runs that charge is never stable, and in a larger cell the defect may not keep it.", "O₂ is taken as no richer than at 1000 K and 1 bar, and all else is at 0 K. With the Fermi level less than 1.03 eV below the conduction-band bottom its energy is below zero, so it would form until it had pushed the Fermi level back.", "With two or more holes, this defect may have a lower structure than the search found, since the atoms around it can then bond or move in more ways than were tried. So the values that this is likeliest to change aren't given, and the others are for the structures that were found."]}, "run_times": {"this_property": ["Our DFT code, r²SCAN single point, 7 runs: from 4 s (10 atoms, 72 k-points) to 64 s (80 atoms, 1 k-point, spin-polarised, charged cell) on 4 vCPUs, summing to 4.8 min.", "Our DFT code, HSE06 single point with band energies (10 atoms, 64 k-points, bands at 2 k-points): 24 s on 16 vCPUs (Intel Xeon 6975P-C).", "Our DFT code, r²SCAN single point with band energies (10 atoms, 175 k-points, bands at 4 k-points): 6 s on 4 vCPUs (AMD EPYC).", "Our DFT code, r²SCAN DFPT Γ-point phonons, permittivity and Born charges with their ground state (10 atoms, 72 k-points, further k-points of its own for the field's response): 61 s on 4 vCPUs (Intel Xeon 6975P-C).", "Our DFT code, r²SCAN DFPT Γ-point phonons with their ground state (10 atoms, 250 k-points): 62 s on 4 vCPUs (Intel Xeon 6975P-C).", "pydefect, finite-size charge corrections, 25 runs: 2 to 7 s each on 4 vCPUs, summing to 91 s.", "Its runs, timed or not, include those on the perfect crystal, and any on an element, but not those behind its hull of competing phases."]}}